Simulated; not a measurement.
{"material": "AlN with Ca on 12.5% of the cation sites and Ti on 12.5% of the cation sites, stress-free", "series": ["AlN with 6 X on cation sites and 6 Ti on cation sites, in a cell of 48 formula units, stress-free: the element X changes", "AlN with n Ca on cation sites and n Ti on cation sites, in a cell of 48 formula units, stress-free: the number n changes", "AlN with 6 Ca on cation sites and 6 X on cation sites, in a cell of 48 formula units, stress-free: the element X changes"], "method": "Plane-wave PAW DFT in our DFT code, with static nuclei, in a neutral periodic cell of 48 formula units, Al36Ca6Ti6N48. Structures were searched with the learned potential PET-MAD, which also proposed the steps, and relaxed on r²SCAN+rVV10's forces at the k-point (¼, ¼, ¼). Values in r²SCAN, PBEsol and LDA are each relaxed again in that functional, on its own lattice, and HSE06's are single points on the r²SCAN+rVV10 structures. Energies, gaps and charges are taken on four k-points that include Γ, after a search for lower electronic states, which also tries spin in the main method, and in the others if the gap is narrow. A gap is between the last filled and the first empty level there, a defect's included. The smooth cutoff is centred at 570 eV, or 510 eV in HSE06. The cell's size and c/a are free, and it keeps its hexagonal shape. The cations are in one fixed quasi-random arrangement. Coordinations are Hoppe's effective ones, with their weighted bond lengths. The dopants' and vacancies' sites aren't searched again in the reversed state, so it can differ in energy. Uniform reversal is a climbing elastic band on which the columns of atoms along c are held in step. The atoms are otherwise free. A barrier is its top over the starting state. That top wasn't tested for a second unstable direction, so a lower way may lie beside it. The polarisation is half the charge that a reversal moves along c, by Berry phases. Those phases, and the images' and the reversed state's energies, are at (¼, ¼, ¼). The steepest slope is the field along c at which the band's own path would run downhill throughout. Nothing is relaxed in a field, so it only estimates the intrinsic coercive field. Real films switch by nuclei and moving walls, at lower fields. The free path holds no atoms, and its barrier depends on the cell's size. It was searched with PET-MAD, on which its way between the saddles rests. The other methods have only the saddle that is highest in the main one.", "known_errors": ["The checks against measurements give mean differences, for r²SCAN+rVV10 unless another method is named. Our marks were set beforehand. A value's is in brackets, and changes between compositions or stresses have to be within 50% of their size, with 80% going the right way.", "The polarisation, against the remanent one of AlScN, AlBN, AlYN, AlGdN, GaScN and ZnMgO films: 7% off on 15 values (mark 10%); the changes are 37% off; 6 of 6 go the right way. This met our marks.", "The steepest slope of a uniform reversal's energy against its polarisation, in stress-free cells, against alloy films' coercive fields: 4.0 times as large on 9 values (mark 50%). This missed our marks. In clamped AlScN it's 6 times. Films switch by nuclei and moving walls.", "That slope's relative changes, against those of coercive fields: the changes are 39% off; 12 of 14 go the right way. This met our marks.", "Barriers have no measured values. Other dopants weren't checked, nor the effects of vacancies.", "VASP's r²SCAN+rVV10 differs by 1% on 6 barriers (of 228 meV per formula unit on average).", "In undoped crystals, on 24 barriers (of 409 meV per formula unit on average), the differences from the RPA are 3% for r²SCAN+rVV10, 4% for r²SCAN, 8% for PBEsol, 4% for LDA and 2% for HSE06.", "The free path is searched twice, the second time harder, and the lower sound one is kept. ", "Our DFT code warns that the Berry phases' mesh is coarse, but 2×2×4 k-points changed 7 polarisations by 0.2% at most.", "Another quasi-random arrangement of the dopants changed 12 uniform barriers by 4% on average, and 19 meV per formula unit at most."], "starting_state": {"r²SCAN+rVV10": {"a_A": 3.22, "c_A": 5.048, "c_over_a": 1.568, "mean_u": 0.3874, "least_and_most_buckling_of_a_column_A": [0.18, 0.71], "volume_per_cation_site_A3": 22.67, "by_element": {"Al": {"coordination": 3.9, "bond_A": 1.899, "bader_charge_e": 2.49}, "Ti": {"coordination": 3.9, "bond_A": 1.93, "bader_charge_e": 2.03}, "Ca": {"coordination": 4.0, "bond_A": 2.257, "bader_charge_e": 1.43}, "N": {"coordination": 3.6, "bond_A": 1.911, "bader_charge_e": -2.3}}}, "gap_eV": {"r²SCAN+rVV10": 1.42, "HSE06": 2.33}}, "uniform_reversal": {"by the layered hexagonal structure": {"motion": "Each buckled layer flattens, and buckles the other way.", "barrier_meV_per_formula_unit": {"r²SCAN+rVV10": 166.5, "r²SCAN": 177.4, "PBEsol": 129.3, "LDA": 122.1, "HSE06": 168.5}, "polarisation_uC_per_cm2": {"r²SCAN+rVV10": 122.5, "r²SCAN": 122.4, "PBEsol": 121.3, "LDA": 122.7}, "steepest_slope_as_a_field_there_and_back_MV_per_cm": {"r²SCAN+rVV10": [22.5, 20.2], "r²SCAN": [23.9, 21.5], "PBEsol": [18.4, 16.5], "LDA": [18.0, 16.1]}, "reversed_state's_energy_meV_per_formula_unit": {"r²SCAN+rVV10": -4.8, "r²SCAN": -4.2, "PBEsol": -4.6, "LDA": -5.2}, "r²SCAN+rVV10": {"anions'_mean_travel_against_the_cations_A": 1.138, "effective_charge_of_an_anion_over_that_travel_e": -3.04, "images": {"charge_switched_uC_per_cm2": [0.0, 6.6, 16.2, 29.8, 49.7, 74.0, 100.1, 149.1, 184.3, 209.3, 226.5, 237.9, 244.9], "energy_meV_per_formula_unit": [0.0, 10.7, 40.1, 82.1, 128.3, 158.1, 166.2, 158.8, 130.3, 83.2, 37.0, 5.7, -4.8], "largest_force_left_eV_per_A": 0.05}}, "top": {"r²SCAN+rVV10": {"a_A": 3.386, "c_A": 4.313, "c_over_a": 1.274, "mean_u": 0.4818, "least_and_most_buckling_of_a_column_A": [0.03, 0.1], "volume_per_cation_site_A3": 21.4, "by_element": {"Al": {"coordination": 4.3, "bond_A": 1.95, "bader_charge_e": 2.51}, "Ti": {"coordination": 4.5, "bond_A": 1.986, "bader_charge_e": 2.06}, "Ca": {"coordination": 4.8, "bond_A": 2.236, "bader_charge_e": 1.39}, "N": {"coordination": 4.1, "bond_A": 1.969, "bader_charge_e": -2.31}}}, "gap_eV": {"r²SCAN+rVV10": 1.13, "HSE06": 2.06}}}}, "lowest_free_path_found": {"search": "PET-MAD relaxed 10 paths, towards 1 reversed state. The one that was kept, by its r²SCAN+rVV10 top, began as the route by the layered hexagonal structure, taken by single columns. It has 19 high summits in PET-MAD, of which r²SCAN+rVV10 refined 1.", "barrier_meV_per_formula_unit": {"r²SCAN+rVV10": 58.1, "r²SCAN": 55.9, "PBEsol": 56.3, "LDA": 58.3, "HSE06": 55.6}, "r²SCAN+rVV10": {"barrier_eV_per_cell": 2.79, "barrier_over_the_lowest_uniform_one": 0.35, "columns_at_the_top": {"under a fifth of the way": 16, "on their way": 3, "over four fifths of the way": 5}}, "top": {"r²SCAN+rVV10": {"a_A": 3.232, "c_A": 5.069, "c_over_a": 1.568, "mean_u": 0.4439, "least_and_most_buckling_of_a_column_A": [-0.67, 0.72], "volume_per_cation_site_A3": 22.93, "by_element": {"Al": {"coordination": 3.9, "bond_A": 1.894, "bader_charge_e": 2.49}, "Ti": {"coordination": 3.9, "bond_A": 1.933, "bader_charge_e": 2.04}, "Ca": {"coordination": 4.0, "bond_A": 2.26, "bader_charge_e": 1.43}, "N": {"coordination": 3.6, "bond_A": 1.907, "bader_charge_e": -2.3}}}, "gap_eV": {"r²SCAN+rVV10": 1.46, "HSE06": 2.43}}}, "changes": {"from": "AlN, stress-free", "the barrier to uniform reversal by the layered hexagonal structure, in meV per formula unit": {"r²SCAN+rVV10": -59.7, "r²SCAN": -57.4, "PBEsol": -65.2, "LDA": -72.0, "HSE06": -55.1, "methods_agree_on_the_sign": "yes"}, "the barrier on the lowest free path found, in meV per formula unit": {"r²SCAN+rVV10": -36.9, "r²SCAN": -35.5, "PBEsol": -36.2, "LDA": -37.7, "HSE06": -36.4, "methods_agree_on_the_sign": "yes"}, "the polarisation that reverses by the layered hexagonal structure, in μC/cm²": {"r²SCAN+rVV10": -12.5, "r²SCAN": -12.3, "PBEsol": -12.5, "LDA": -13.3, "methods_agree_on_the_sign": "yes"}}, "r²SCAN+rVV10_structure_at_the_top_by_the_layered_hexagonal_structure": {"cell_A": [[10.157, 0.0, 0.0], [0.0, 11.728, 0.0], [0.0, 0.0, 8.625]], "fractional_positions": {"Al": "0.9975 0.0003 0.9775; 0.1570 0.2563 0.9790; 0.9992 0.1647 0.2260; 0.1591 0.4152 0.2200; 0.9971 0.0003 0.4753; 0.1569 0.2559 0.4737; 0.9943 0.1671 0.7261; 0.1510 0.4170 0.7312; 0.9967 0.5011 0.9755; 0.9959 0.6658 0.2278; 0.1642 0.9197 0.2384; 0.9942 0.5015 0.4776; 0.1514 0.7486 0.4803; 0.9888 0.6633 0.7255; 0.1580 0.9097 0.7146; 0.3288 0.1754 0.2287; 0.5006 0.4181 0.2293; 0.5014 0.2549 0.4787; 0.3258 0.5001 0.9730; 0.5097 0.7379 0.9745; 0.5073 0.9155 0.2199; 0.5182 0.7466 0.4808; 0.5124 0.9046 0.7369; 0.8366 0.2518 0.9712; 0.6678 0.1689 0.2377; 0.6736 0.9955 0.4731; 0.8344 0.2477 0.4816; 0.6699 0.1662 0.7170; 0.8402 0.4135 0.7286; 0.6753 0.4996 0.9685; 0.8361 0.7523 0.9762; 0.8382 0.9210 0.2285; 0.6758 0.5001 0.4861; 0.8368 0.7533 0.4765; 0.6858 0.6667 0.7291; 0.8393 0.9165 0.7244", "Ti": "0.1540 0.7516 0.9726; 0.5019 0.2601 0.9782; 0.3305 0.6635 0.2247; 0.3212 0.4967 0.4799; 0.8357 0.4117 0.2244; 0.6739 0.6636 0.2243", "Ca": "0.3335 0.9988 0.9721; 0.3446 0.9993 0.4770; 0.3225 0.1594 0.7222; 0.5034 0.4251 0.7246; 0.3337 0.6851 0.7225; 0.6746 0.0057 0.9761", "N": "0.0008 0.0028 0.2171; 0.1537 0.2545 0.2145; 0.9961 0.1657 0.4637; 0.1518 0.4198 0.4564; 0.0022 0.0050 0.7160; 0.1372 0.2630 0.7172; 0.9956 0.1658 0.9695; 0.1595 0.4229 0.9750; 0.9965 0.5017 0.2160; 0.1605 0.7469 0.2159; 0.9938 0.6619 0.4597; 0.1437 0.9049 0.4628; 0.9949 0.5021 0.7175; 0.1335 0.7527 0.7180; 0.9898 0.6609 0.9740; 0.1430 0.9048 0.9703; 0.3297 0.0012 0.2219; 0.5071 0.2548 0.2225; 0.3284 0.1987 0.4501; 0.5062 0.4261 0.4541; 0.3357 0.9481 0.7202; 0.5147 0.2423 0.7167; 0.3290 0.1965 0.9857; 0.4997 0.4306 0.9866; 0.3264 0.4964 0.2221; 0.5050 0.7344 0.2210; 0.3282 0.6675 0.4564; 0.5294 0.8983 0.4468; 0.3051 0.4953 0.7068; 0.5357 0.7479 0.7138; 0.3344 0.6637 0.9821; 0.5102 0.8896 0.9862; 0.6768 0.0065 0.2340; 0.8354 0.2491 0.2179; 0.6696 0.1707 0.4666; 0.8352 0.4138 0.4651; 0.6720 0.9999 0.7012; 0.8337 0.2509 0.7160; 0.6705 0.1927 0.9679; 0.8387 0.4152 0.9693; 0.6718 0.4959 0.2143; 0.8364 0.7539 0.2195; 0.6793 0.6602 0.4609; 0.8398 0.9145 0.4683; 0.6968 0.5097 0.7198; 0.8376 0.7516 0.7142; 0.6777 0.6613 0.9744; 0.8540 0.9057 0.9641"}}, "run_times": ["one route's r²SCAN+rVV10 relaxations and elastic bands in our DFT code, with starts and steps from PET-MAD (96 atoms): 769 s on 8 vCPUs (AMD EPYC).", "a search for paths with PET-MAD, and its r²SCAN+rVV10 saddles in our DFT code, 2 runs (96 atoms): 2,095 to 4,986 s each on 16 vCPUs (AMD EPYC, Intel Xeon).", "r²SCAN+rVV10 single points in our DFT code, with a search for lower electronic states and Bader charges (96 atoms): 247 s on 16 vCPUs (AMD EPYC).", "the phases, bands and saddle relaxed again in r²SCAN, in our DFT code, with steps from PET-MAD (96 atoms): 320 s on 8 vCPUs (AMD EPYC).", "r²SCAN single points in our DFT code, with a search for lower electronic states (96 atoms): 163 s on 16 vCPUs (AMD EPYC).", "the phases, bands and saddle relaxed again in PBEsol, in our DFT code, with steps from PET-MAD (96 atoms): 375 s on 8 vCPUs (AMD EPYC).", "PBEsol single points in our DFT code, with a search for lower electronic states (96 atoms): 28 s on 16 vCPUs (AMD EPYC).", "the phases, bands and saddle relaxed again in LDA, in our DFT code, with steps from PET-MAD (96 atoms): 312 s on 8 vCPUs (AMD EPYC).", "LDA single points in our DFT code, with a search for lower electronic states (96 atoms): 30 s on 16 vCPUs (AMD EPYC).", "HSE06 single points in our DFT code, with a search for lower electronic states (96 atoms): 74 s on one H200.", "r²SCAN+rVV10 single points in our DFT code, with a search for lower electronic states and Berry phases (96 atoms): 293 s on 16 vCPUs (AMD EPYC).", "r²SCAN single points in our DFT code, with a search for lower electronic states and Berry phases (96 atoms): 177 s on 16 vCPUs (AMD EPYC).", "PBEsol single points in our DFT code, with a search for lower electronic states and Berry phases (96 atoms): 45 s on 16 vCPUs (AMD EPYC).", "LDA single points in our DFT code, with a search for lower electronic states and Berry phases (96 atoms): 43 s on 16 vCPUs (AMD EPYC)."]}